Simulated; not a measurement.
{"formula": "CaRhAuGa2", "space_group": "P4/nmm", "property": "Bader charges", "method": {"name": "r²SCAN, with Bader's analysis of the density", "program": "our DFT code", "known_error": "In our tests on over 100 crystals, our DFT code's and VASP's mean charges of an element differed by 0.01 e in the median, and by about 0.3 e at most, in perchlorates, where our DFT code's match a calculation with all the electrons."}, "notes": ["Sites are numbered by element in the order of the structure's list, and are given only where an element's atoms differ by 0.05 e or more.", "A Bader charge is not an oxidation state: in a salt it's usually smaller, and in an alloy it also counts how the atoms share the space.", "Our own script averages the atoms' charges, and gives any maximum of the density on a bond between two like atoms of a non-metal or metalloid to those atoms.", "Electrons between the atoms, as in an electride, count as an atom's unless the density has a maximum there.", "The values leave out spin–orbit coupling."], "values": {"mean_charges_e": {"Ca": 1.46, "Rh": -1.15, "Au": -0.89, "Ga": 0.29}, "charges_of_unlike_sites_e": {"Ga1": 0.26, "Ga2": 0.32}, "mean_basin_volumes_Å3": {"Ca": 14.1, "Rh": 24.4, "Au": 25.0, "Ga": 16.5}}, "structure": {"origin_choice": 2, "cell": {"a": 4.453, "c": 9.72}, "sites": [["Ca", "2c", 0.25, 0.25, 0.251], ["Rh", "2c", 0.25, 0.25, 0.6117], ["Au", "2a", 0.75, 0.25, 0], ["Ga", "2b", 0.75, 0.25, 0.5], ["Ga", "2c", 0.25, 0.25, 0.8587]], "relaxed_in": "r²SCAN", "starting_structure": "a calculated one from the Open Quantum Materials Database"}, "ground_state": {"method": "r²SCAN", "program": "our DFT code", "energy_above_hull_meV_per_atom": 95, "magnetic_order": "none"}, "run_times": {"this_property": ["Our DFT code, r²SCAN single point with Bader charges (10 atoms, 486 k-points): 41 s on 4 vCPUs (Intel Xeon)."]}}